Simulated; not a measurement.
{"material": "amorphous SiO₂/largely crystalline HfO₂ with an oxide layer of 75% Ta and 25% Pm", "family": "dipole layers between amorphous silica and largely crystalline hafnia", "design": {"dopant": "Pm", "codopant": "Ta", "share": 75}, "added_cations_1e14_per_cm2": {"Pm": 1.81, "Ta": 5.44}, "method": "Learned potentials made this structure. NEP89 quenched the two films, and PET-MAD relaxed them, and then, with every mass set to 25 u, melted the middle of the stack at 5000 K, held it at 3200 K for 4.5 ps, cooled it to 1400 K in 9 ps and then to 100 K, and relaxed it. r²SCAN in our DFT code at 500 eV (PAW, Γ point, dipole correction) then relaxed it for up to 12 steps, towards 0.12 eV/Å. Atoms tagged 0 stayed where the potentials put them, and those tagged 2 moved as one body. The undoped stacks' and crystalline oxides' values were calculated beforehand in our DFT code, with the same PAW files. A threshold shift is the vacuum step of a blank, which is the same stack with a layer of HfO₂, less this stack's. The learned potential is poor for open 4f shells, so it melted La in place of Pm, and only the DFT relaxation tells the two apart. There Pm is trivalent, with its 4f electrons held in the core, so their levels are left out of the gap.", "check_against_measurements": "This method missed its check: for six elements, differences between mean shifts were 0.32 V off, where 0.25 was allowed and predicting no change gives 0.44. That supports a large change's direction, and not its size. The other quantities are unchecked. No measured shift was compared for Pm.", "limits": "There is no silicon channel, gate metal or fixed charge, and the layer was put at the interface by hand. The potentials have no explicit long-range electrostatics. PET-MAD's energies favour large dipoles more than r²SCAN's do, so it probably exaggerates differences between layers. The slab's free faces can set its gap. The melt's height is fixed by an assumed volume for each oxide, which the added thickness mostly repeats.", "note": "This is one small glass. Its step scatters from glass to glass by 0.6 to 1.2 V, depending on the layer, so only the mean of many is a prediction. A state's shares are as our DFT code divides it among the atoms, and another division would give other shares.", "caution": "Some of these results are doubtful; see the notes after them.", "zero_of_the_shifts": "The blank only adds HfO₂ to HfO₂, which should shift nothing, yet its vacuum step lies 0.26 ± 0.05 V from that of the stack with no layer, for an unknown cause. So the zero of these shifts is unsure by about that much, and those from the blank were mostly more negative than the measured ones. This layer's mean shift is negative from the blank and positive from the stack with no layer, so the calculation doesn't show which way it moves a threshold.", "threshold_shift_of_all_cells_V": {"mean": -0.23, "standard_error": 0.068, "cells": 128, "mean_from_the_stack_with_no_layer": 0.035}, "r2SCAN": {"vacuum_step_hafnia_less_silica_eV": -0.522, "slab_gap_eV": 3.584, "highest_filled_state_shares": {"O": 0.95, "Si": 0.0, "Hf": 0.05, "Ta": 0.0, "Pm": 0.0}, "lowest_empty_state_shares": {"O": 0.34, "Si": 0.0, "Hf": 0.03, "Ta": 0.59, "Pm": 0.04}, "threshold_shift_V": -1.062, "largest_force_left_eV_per_angstrom": 0.088, "dopants": {"Pm": {"effective_coordination_number": 5.15, "oxygen_bond_angstrom": 2.346, "share_of_its_oxygens_on_Si": 0.3, "share_of_its_oxygens_on_Hf": 0.6}, "Ta": {"effective_coordination_number": 5.08, "oxygen_bond_angstrom": 1.939, "share_of_its_oxygens_on_Si": 0.08, "share_of_its_oxygens_on_Hf": 0.54}}, "Si_O_Si_bridges": 46, "oxygens_on_one_Si": 4, "O_O_bonds": 0}, "structure_from_the_learned_potentials": {"cell_angstrom": [10.5, 10.5, 30.0], "elements": "O O Si O O O O Si O O O Si O O O Si O Si Si O O O O O O O Si O Si Si O O O Si O O Si O Si O Si O O O O Si O O Si O Si O O O O Si O O Si O O Si Si O O Si Si O Si Si O O O Hf O Hf O Hf Hf Hf Hf Hf O O O O O Hf O O O O O O O Hf O Hf O Hf O Hf O O Hf O Hf O Hf O O O Hf O O O O Hf O O O O O Hf O Hf Hf O O O Hf O Hf O O O O Hf O Hf O O O O Ta O Ta O O O Ta O O O O O O O O Pm O O Ta Pm O Ta Ta O O O", "tags": "01110110011110011111010011011001010100000110011000001100011110110000110111122212122222121112121122212221112212111122212212121121121111112222212111111111111111111111111111", "positions_angstrom": [[8.967, 6.445, 8.43], [10.021, 10.383, 12.903], [2.306, 2.899, 11.9], [4.925, 6.659, 10.119], [9.405, 0.626, 8.316], [7.834, 5.923, 12.563], [9.289, 4.914, 10.573], [9.169, 3.607, 6.561], [5.308, 5.463, 5.602], [4.628, 4.308, 14.973], [8.166, 8.651, 12.83], [7.439, 7.411, 12.083], [3.372, 7.872, 11.952], [7.286, 8.563, 8.193], [1.901, 3.538, 7.843], [0.78, 0.404, 12.059], [8.441, 10.381, 10.761], [2.052, 4.372, 9.222], [9.651, 10.299, 9.669], [2.804, 9.495, 9.94], [4.008, 9.13, 7.682], [3.655, 4.66, 9.333], [6.119, 5.39, 8.034], [0.86, 5.498, 9.103], [4.575, 10.284, 11.659], [7.547, 0.786, 13.007], [3.455, 10.267, 8.678], [7.953, 3.292, 12.127], [3.222, 9.404, 11.492], [6.698, 5.622, 6.483], [3.082, 10.198, 5.52], [0.461, 0.313, 10.466], [2.336, 0.606, 7.854], [8.498, 10.178, 12.38], [7.866, 4.524, 6.136], [3.56, 2.104, 11.284], [9.377, 0.523, 6.689], [7.292, 7.122, 6.127], [1.704, 3.716, 6.24], [3.676, 7.601, 5.387], [1.979, 0.696, 6.259], [2.021, 9.924, 12.453], [5.875, 7.595, 12.361], [3.804, 6.419, 7.567], [4.608, 0.813, 9.2], [3.568, 4.892, 13.905], [9.668, 6.962, 14.816], [8.884, 2.026, 6.236], [8.414, 7.812, 9.104], [9.402, 3.874, 8.146], [4.685, 5.792, 8.758], [0.396, 0.261, 6.111], [1.681, 3.707, 10.651], [2.709, 3.679, 13.249], [2.661, 4.949, 5.677], [9.754, 5.168, 9.051], [0.123, 4.007, 5.878], [1.147, 1.907, 12.42], [6.851, 2.155, 12.437], [4.249, 5.564, 12.584], [7.747, 7.49, 10.515], [7.172, 8.71, 6.559], [8.764, 4.667, 12.059], [6.206, 1.82, 10.972], [8.358, 9.813, 6.19], [4.127, 9.036, 6.066], [3.829, 6.07, 5.984], [2.122, 2.226, 5.683], [4.61, 6.854, 11.708], [4.767, 1.169, 10.78], [5.762, 9.239, 5.893], [9.743, 8.731, 9.271], [4.309, 6.836, 20.094], [2.008, 5.202, 16.732], [3.936, 5.008, 17.535], [3.867, 9.451, 23.079], [0.365, 5.57, 24.558], [2.114, 1.615, 24.182], [3.855, 8.553, 19.26], [7.362, 4.207, 23.089], [5.656, 5.293, 20.381], [2.115, 6.867, 24.187], [9.105, 5.618, 22.607], [7.367, 8.015, 24.613], [9.103, 0.367, 22.595], [0.365, 8.013, 24.609], [2.357, 2.242, 19.503], [0.364, 4.204, 23.084], [7.627, 9.492, 20.894], [5.062, 6.778, 15.878], [1.436, 7.041, 17.137], [5.618, 8.337, 22.798], [5.43, 3.312, 19.605], [2.114, 5.616, 22.603], [7.254, 6.746, 20.374], [0.431, 8.435, 18.471], [7.362, 2.762, 24.611], [7.364, 9.453, 23.079], [9.111, 3.091, 22.795], [8.993, 5.58, 20.521], [9.114, 8.337, 22.795], [0.364, 9.452, 23.08], [7.359, 0.32, 24.553], [0.418, 4.694, 20.94], [7.852, 8.327, 19.314], [0.417, 9.706, 20.949], [9.11, 1.616, 24.181], [5.613, 3.09, 22.797], [1.903, 0.49, 20.511], [5.616, 5.619, 22.605], [0.029, 1.842, 17.828], [3.626, 9.86, 20.73], [0.442, 3.209, 19.293], [9.136, 4.179, 18.995], [3.866, 0.317, 24.552], [2.116, 3.088, 22.792], [0.365, 2.76, 24.604], [9.093, 0.431, 20.52], [5.612, 0.368, 22.593], [3.865, 8.012, 24.609], [7.386, 4.33, 20.966], [2.115, 8.338, 22.795], [2.01, 7.677, 19.638], [5.616, 6.866, 24.191], [1.726, 10.196, 18.541], [3.867, 3.067, 18.386], [5.612, 1.613, 24.182], [7.81, 1.786, 20.078], [0.603, 1.426, 15.525], [0.356, 0.32, 24.552], [7.309, 3.113, 18.781], [8.721, 10.386, 15.484], [2.279, 5.828, 20.489], [2.695, 0.193, 15.564], [2.333, 3.03, 16.794], [0.184, 1.794, 20.672], [7.361, 5.57, 24.569], [9.113, 6.868, 24.191], [3.861, 2.76, 24.611], [3.865, 4.204, 23.086], [2.112, 0.365, 22.599], [3.859, 1.245, 17.578], [3.864, 5.57, 24.561], [9.773, 7.263, 19.809], [1.863, 1.112, 16.975], [7.286, 8.201, 15.8], [5.735, 5.022, 16.535], [1.756, 4.768, 18.823], [2.566, 5.84, 14.801], [7.489, 5.217, 15.707], [9.302, 1.559, 16.131], [6.012, 8.69, 18.397], [8.828, 3.019, 15.054], [9.289, 9.787, 18.86], [5.714, 2.491, 13.468], [3.696, 8.588, 17.263], [5.698, 3.132, 17.019], [9.064, 7.718, 17.522], [0.386, 9.218, 16.421], [2.317, 8.43, 15.335], [7.918, 1.857, 17.389], [6.463, 5.286, 18.314], [5.546, 8.488, 16.459], [4.785, 1.6, 15.285], [3.749, 4.55, 20.951], [9.258, 4.943, 15.025], [9.151, 8.471, 15.816], [0.072, 4.704, 16.263], [9.889, 4.669, 13.227], [5.133, 9.751, 15.219]]}, "structure_after_r2SCAN": {"cell_angstrom": [10.5, 10.5, 30.0], "elements": "O O Si O O O O Si O O O Si O O O Si O Si Si O O O O O O O Si O Si Si O O O Si O O Si O Si O Si O O O O Si O O Si O Si O O O O Si O O Si O O Si Si O O Si Si O Si Si O O O Hf O Hf O Hf Hf Hf Hf Hf O O O O O Hf O O O O O O O Hf O Hf O Hf O Hf O O Hf O Hf O Hf O O O Hf O O O O Hf O O O O O Hf O Hf Hf O O O Hf O Hf O O O O Hf O Hf O O O O Ta O Ta O O O Ta O O O O O O O O Pm O O Ta Pm O Ta Ta O O O", "tags": "01110110011110011111010011011001010100000110011000001100011110110000110111122212122222121112121122212221112212111122212212121121121111112222212111111111111111111111111111", "positions_angstrom": [[8.967, 6.445, 8.43], [10.09, 10.392, 12.892], [2.361, 2.911, 11.89], [4.972, 6.677, 10.09], [9.405, 0.626, 8.316], [7.916, 6.001, 12.592], [9.255, 4.902, 10.552], [9.169, 3.607, 6.561], [5.308, 5.463, 5.602], [4.74, 4.314, 14.917], [8.212, 8.706, 12.846], [7.488, 7.468, 12.099], [3.415, 7.848, 11.928], [7.286, 8.563, 8.193], [1.901, 3.538, 7.843], [0.845, 0.404, 12.043], [8.487, 10.402, 10.769], [2.049, 4.37, 9.224], [9.681, 10.303, 9.669], [2.817, 9.473, 9.928], [4.008, 9.13, 7.682], [3.648, 4.678, 9.34], [6.119, 5.39, 8.034], [0.86, 5.498, 9.103], [4.605, 10.265, 11.631], [7.661, 0.873, 13.014], [3.455, 10.267, 8.678], [7.852, 3.401, 12.175], [3.256, 9.381, 11.475], [6.698, 5.622, 6.483], [3.082, 10.198, 5.52], [0.504, 0.315, 10.449], [2.336, 0.606, 7.854], [8.561, 10.228, 12.39], [7.866, 4.524, 6.136], [3.614, 2.126, 11.261], [9.377, 0.523, 6.689], [7.292, 7.122, 6.127], [1.704, 3.716, 6.24], [3.676, 7.601, 5.387], [1.979, 0.696, 6.259], [2.066, 9.904, 12.435], [5.917, 7.649, 12.344], [3.804, 6.419, 7.567], [4.608, 0.813, 9.2], [3.686, 4.912, 13.853], [9.888, 6.904, 14.81], [8.884, 2.026, 6.236], [8.414, 7.812, 9.104], [9.402, 3.874, 8.146], [4.685, 5.792, 8.758], [0.396, 0.261, 6.111], [1.691, 3.686, 10.64], [2.758, 3.746, 13.206], [2.661, 4.949, 5.677], [9.754, 5.168, 9.051], [0.123, 4.007, 5.878], [1.232, 1.896, 12.421], [6.845, 2.168, 12.445], [4.386, 5.548, 12.529], [7.774, 7.521, 10.526], [7.172, 8.71, 6.559], [8.765, 4.705, 12.059], [6.258, 1.792, 10.959], [8.358, 9.813, 6.19], [4.127, 9.036, 6.066], [3.829, 6.07, 5.984], [2.122, 2.226, 5.683], [4.682, 6.868, 11.682], [4.807, 1.164, 10.778], [5.762, 9.239, 5.893], [9.746, 8.737, 9.253], [4.439, 6.837, 19.983], [2.174, 5.163, 16.665], [4.097, 5.041, 17.47], [4.014, 9.475, 23.009], [0.512, 5.594, 24.489], [2.261, 1.639, 24.112], [3.938, 8.552, 19.17], [7.509, 4.231, 23.019], [5.808, 5.318, 20.304], [2.262, 6.891, 24.117], [9.252, 5.642, 22.537], [7.514, 8.039, 24.543], [9.25, 0.391, 22.526], [0.512, 8.037, 24.539], [2.487, 2.213, 19.426], [0.511, 4.228, 23.014], [7.771, 9.522, 20.829], [5.263, 6.809, 15.761], [1.59, 6.984, 17.108], [5.764, 8.361, 22.728], [5.604, 3.348, 19.533], [2.261, 5.64, 22.533], [7.398, 6.758, 20.306], [0.55, 8.433, 18.447], [7.509, 2.786, 24.541], [7.511, 9.477, 23.009], [9.258, 3.115, 22.725], [9.139, 5.585, 20.455], [9.261, 8.361, 22.725], [0.51, 9.476, 23.01], [7.506, 0.344, 24.483], [0.577, 4.699, 20.858], [7.995, 8.341, 19.271], [0.568, 9.71, 20.868], [9.257, 1.641, 24.111], [5.76, 3.115, 22.727], [2.064, 0.482, 20.459], [5.763, 5.643, 22.535], [0.262, 1.823, 17.752], [3.764, 9.815, 20.687], [0.574, 3.189, 19.243], [9.3, 4.201, 18.921], [4.013, 0.341, 24.482], [2.263, 3.112, 22.722], [0.512, 2.784, 24.534], [9.234, 0.452, 20.455], [5.759, 0.392, 22.523], [4.012, 8.036, 24.539], [7.54, 4.351, 20.892], [2.262, 8.362, 22.725], [2.132, 7.645, 19.58], [5.763, 6.89, 24.122], [1.959, 10.119, 18.5], [4.018, 3.093, 18.364], [5.759, 1.637, 24.112], [7.989, 1.815, 19.949], [0.834, 1.385, 15.471], [0.503, 0.344, 24.482], [7.475, 3.156, 18.671], [8.896, 10.347, 15.466], [2.429, 5.8, 20.413], [2.914, 0.11, 15.573], [2.643, 2.974, 16.636], [0.337, 1.79, 20.623], [7.508, 5.594, 24.499], [9.26, 6.892, 24.121], [4.008, 2.784, 24.541], [4.012, 4.228, 23.016], [2.259, 0.389, 22.529], [4.039, 1.219, 17.627], [4.011, 5.594, 24.491], [9.897, 7.282, 19.765], [2.088, 1.071, 16.95], [7.447, 8.107, 15.686], [5.865, 5.07, 16.453], [1.96, 4.677, 18.741], [2.716, 5.904, 14.748], [7.669, 5.111, 15.646], [9.533, 1.531, 16.037], [6.182, 8.716, 18.322], [9.087, 2.953, 14.906], [9.451, 9.806, 18.801], [5.642, 2.376, 13.428], [3.878, 8.518, 17.147], [5.818, 3.145, 16.954], [9.185, 7.721, 17.485], [0.546, 9.169, 16.39], [2.409, 8.332, 15.41], [8.16, 1.967, 17.263], [6.621, 5.32, 18.22], [5.753, 8.546, 16.417], [4.851, 1.672, 15.366], [3.9, 4.543, 20.872], [9.434, 4.894, 14.975], [9.29, 8.425, 15.764], [0.263, 4.617, 16.212], [9.972, 4.675, 13.136], [5.505, 9.979, 15.349]]}, "notes_on_the_results": {"known_limit": "Where our DFT code holds a lanthanide's 4f shell in the core, it uses pslibrary's PAW files with an added f projector. That projector was set by agreement with VASP, so a repeat in VASP isn't wholly independent. "}, "run_times": ["melt and quench of 2 cells with the learned potential PET-MAD, 64 runs (170 atoms): 2,063 to 6,745 s each on 4 vCPUs (AMD EPYC, Intel Xeon).", "r²SCAN relaxation in our DFT code, 128 runs (170 atoms): 132 to 729 s each on 16 vCPUs (AMD EPYC, Intel Xeon).", "HSE06 single point in our DFT code, 4 runs (170 atoms): 686 to 1,830 s each on 16 vCPUs (AMD EPYC, Intel Xeon)."]}